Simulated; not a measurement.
{"formula": "Co2Ni5Pt", "space_group": "Pbam", "property": "magnetic ground state among collinear orders", "method": {"name": "r²SCAN", "program": "dft", "known_error": "On metals of V to Ni other than oxides and halides in our tests, it told rightly whether a magnet has a net moment or is an antiferromagnet in 82 of 96, made strong magnets' net moments 14% too large on average, and gave moments to 13 of 22 that have no magnetic order. Its competing phases and elements may have used any of our builds. Put on one zero, their energies agreed within 0.13 meV per atom in nine of ten, but about one magnetic run in fifty ended in another state."}, "notes": ["The moments are spins alone, and a site's is that within a sphere whose radius is about 0.4 of its atom's shortest bond.", "A label such as Ni1 counts that element's sites, in the structure's order.", "The values with spin–orbit coupling rest on a further run, with no atom moved and the spins started along c. All the others leave it out.", "Moments that are too large can reverse the polarisation's sign, as they do in iron.", "r²SCAN puts the magnetic metals Cr, Fe and Co too low in energy beside many of their compounds, so one that has been made can seem unstable, most of all where that element is among its competing phases.", "In our tests r²SCAN made most magnetic metals' net moments too large, a few by over half. A weak moment can be several times too large, and even a large one may not be real."], "caution": "Some of these results are doubtful; see the notes after them.", "structure": {"cell": {"a": 5.056, "b": 10.095, "c": 3.549}, "sites": [["Co", "4g", 0.2441, 0.1297, 0], ["Ni", "2b", 0, 0, 0.5], ["Ni", "4g", 0.2406, 0.8714, 0], ["Ni", "4h", 0.0043, 0.2472, 0.5], ["Pt", "2d", 0, 0.5, 0.5]], "relaxed_in": "r²SCAN", "starting_structure": "a calculated one from the Alexandria database"}, "values": {"magnetic_order": "ferromagnetic", "kind_of_order_is_decided_in_this_method": true, "net_moment_μB_per_formula_unit": 7.97, "magnetisation_T": 1.03, "site_moments_μB": {"Co": 2.01, "Ni1": 0.83, "Ni2": 0.84, "Ni3": 0.84, "Pt": 0.38}, "spin_polarisation_at_fermi_level_percent": -71, "with_spin_orbit": {"sizes_of_spin_moments_μB": {"Co": 2.02, "Ni": 0.85, "Pt": 0.4}, "net_spin_moment_μB_per_formula_unit": 8.08}, "without_it_on_the_same_k_points": {"sizes_of_spin_moments_μB": {"Co": 2.03, "Ni": 0.86, "Pt": 0.4}, "net_spin_moment_μB_per_formula_unit": 8.13}, "list_of_orders": [{"order": "parallel spins", "energy_meV_per_magnetic_atom": 0}, {"order": "parallel spins with another filling of the orbitals", "energy_meV_per_magnetic_atom": 7.4}, {"order": "spins opposed in none of the Co–Ni2 pairs at 2.45 Å, half at 2.61 Å and all of the Co–Co pairs at 3.60 Å (0.8 μB on only 4/5 of the Ni)", "energy_meV_per_magnetic_atom": 55}]}, "ground_state": {"method": "r²SCAN", "program": "dft", "energy_above_hull_meV_per_atom": 31}, "notes_on_the_results": {"notes": ["By their coarse meshes of k-points, the list's energies can be several meV off.", "The polarisation is averaged over about 0.1 eV, and is negative since it favours the minority spin.", "This is the lowest state found from 44 collinear starts. The list's distances and energies, per Co or Ni atom, are from rougher runs with fewer k-points, on the structure relaxed from parallel spins. With the two compared states relaxed and with the full k-points, the best other state lies 54 meV per Co or Ni atom higher. The list leaves out further states, from +7.4 up."]}}